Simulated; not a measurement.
{"formula": "ScCo6Ge6", "space_group": "P-62m", "property": "plasma frequency and Fermi velocity", "method": {"name": "r²SCAN", "program": "The DFT code and BoltzTraP2 26.3.1", "known_error": "In our tests on 28 metals, its plasma frequencies missed the measured ones by 13% in the median and were mostly too high, most of all in the magnets Fe and FeSn, at 1.7 and 2.6 times the measured."}, "notes": ["BoltzTraP2 interpolated the bands from 744 irreducible k-points. The sums over the Fermi surface are at 300 K, without spin–orbit coupling. The plasma frequency is Drude's, unscreened. All electrons are taken to have one mean free path λ, which isn't calculated. Correlations that make electrons heavier are left out.", "These are the figures of the magnetic order that is given, and can change much with that order.", "The remaining notes are on the crystal's structure and ground state.", "r²SCAN puts the magnetic metals Cr, Fe and Co too low in energy beside many of their compounds, so one that has been made can seem unstable, most of all where that element is among its competing phases."], "caution": "The crystal's structure or ground state is in some doubt; see the notes after the results.", "structure": {"cell": {"a": 5.004, "c": 7.693}, "sites": [["Sc", "1a", 0, 0, 0], ["Co", "6i", 0.4746, 0, 0.2495], ["Ge", "2c", "1/3", "2/3", 0], ["Ge", "2d", "1/3", "2/3", 0.5], ["Ge", "2e", 0, 0, 0.3407]], "relaxed_in": "r²SCAN", "starting_structure": "a calculated one from the Materials Project"}, "values": {"plasma_frequency_eV": 3.05, "rms_fermi_velocity_1e5_m_per_s": 3.82, "resistivity_times_mean_free_path_1e-16_ohm_m2": 21.7, "lowest_plasma_frequency_eV": 1.83, "highest_plasma_frequency_eV": 4.61, "resistivity_times_mean_free_path_along_best_axis_1e-16_ohm_m2": 9.65, "resistivity_times_mean_free_path_along_worst_axis_1e-16_ohm_m2": 57.7}, "ground_state": {"method": "r²SCAN", "program": "dft", "energy_above_hull_meV_per_atom": 31, "magnetic_order": "antiferromagnetic"}, "notes_on_the_results": {"notes": ["The plasma frequency is 1.83 eV in the ab plane and 4.61 along c, with a root mean square of 3.05.", "The resistivity times λ is 57.7 × 10⁻¹⁶ Ω m² in the ab plane and 9.65 along c, with a harmonic mean of 21.7.", "The remaining notes are on the crystal's structure and ground state.", "The crystal's relaxation began in space group P6/mmm with 13 atoms in the primitive cell, and didn't keep that symmetry.", "DFT often gives a metal weak moments that the real one lacks, so this one's may not be real."]}, "run_times": {"this_property": ["r²SCAN single point with band energies, 12 runs (26 atoms, 350 k-points, spin-polarised): from 4.1 min (bands at 52 k-points) to 7.5 min (bands at 295 k-points) on 16 vCPUs, summing to 70 min.", "BoltzTraP2, band interpolation and Boltzmann transport, 4 runs (26 atoms): from 6 s (28 bands, 52 irreducible k-points) to 14 s (28 bands, 744 irreducible k-points) on 4 vCPUs (AMD EPYC), summing to 33 s.", "Together these used 19 vCPU-hours."]}}